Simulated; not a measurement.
{"material": "AlN with Ca on 16.7% of the cation sites and Zr on 16.7% of the cation sites, as a (0001) film at 0% biaxial strain", "series": ["AlN with 8 X on cation sites and 8 Zr on cation sites, in a cell of 48 formula units, as a film at 0% strain: the element X changes", "AlN with 8 Ca on cation sites and 8 X on cation sites, in a cell of 48 formula units, as a film at 0% strain: the element X changes", "AlN with n Ca on cation sites and n Zr on cation sites, in a cell of 48 formula units, as a film at 0% strain: the number n changes", "AlN with 8 Ca on cation sites and 8 Zr on cation sites, in a cell of 48 formula units, as a film: the strain changes"], "method": "Plane-wave PAW DFT in our DFT code, with static nuclei, in a neutral periodic cell of 48 formula units, Al32Ca8Zr8N48. Structures were searched with the learned potential PET-MAD, which also proposed the steps, and relaxed on r²SCAN+rVV10's forces at the k-point (¼, ¼, ¼). Values in r²SCAN, PBEsol and LDA are each relaxed again in that functional, on its own lattice, and HSE06's are single points on the r²SCAN+rVV10 structures. Energies, gaps and charges are taken on four k-points that include Γ, after a search for lower electronic states, which also tries spin in the main method, and in the others if the gap is narrow. A gap is between the last filled and the first empty level there, a defect's included. The smooth cutoff is centred at 570 eV, or 510 eV in HSE06. The film is a bulk cell with no surfaces, whose plane is held at this strain from the same composition's stress-free wurtzite phase (positive is tensile). Its height is free. The cations are in one fixed quasi-random arrangement. Coordinations are Hoppe's effective ones, with their weighted bond lengths. The dopants' and vacancies' sites aren't searched again in the reversed state, so it can differ in energy. Uniform reversal is a climbing elastic band on which the columns of atoms along c are held in step. The atoms are otherwise free. A barrier is its top over the starting state. That top wasn't tested for a second unstable direction, so a lower way may lie beside it. The polarisation is half the charge that a reversal moves along c, by Berry phases. Those phases, and the images' and the reversed state's energies, are at (¼, ¼, ¼). The steepest slope is the field along c at which the band's own path would run downhill throughout. Nothing is relaxed in a field, so it only estimates the intrinsic coercive field. Real films switch by nuclei and moving walls, at lower fields. The free path holds no atoms, and its barrier depends on the cell's size. It was searched with PET-MAD, on which its way between the saddles rests. The other methods have only the saddle that is highest in the main one.", "known_errors": ["The checks against measurements give mean differences, for r²SCAN+rVV10 unless another method is named. Our marks were set beforehand. A value's is in brackets, and changes between compositions or stresses have to be within 50% of their size, with 80% going the right way.", "The polarisation, against the remanent one of AlScN, AlBN, AlYN, AlGdN, GaScN and ZnMgO films: 7% off on 15 values (mark 10%); the changes are 37% off; 6 of 6 go the right way. This met our marks.", "The steepest slope of a uniform reversal's energy against its polarisation, in stress-free cells, against alloy films' coercive fields: 4.0 times as large on 9 values (mark 50%). This missed our marks. In clamped AlScN it's 6 times. Films switch by nuclei and moving walls.", "That slope's relative changes, against those of coercive fields: the changes are 39% off; 12 of 14 go the right way. This met our marks.", "Barriers have no measured values. Other dopants weren't checked, nor the effects of vacancies.", "VASP's r²SCAN+rVV10 differs by 1% on 6 barriers (of 228 meV per formula unit on average).", "In undoped crystals, on 24 barriers (of 409 meV per formula unit on average), the differences from the RPA are 3% for r²SCAN+rVV10, 4% for r²SCAN, 8% for PBEsol, 4% for LDA and 2% for HSE06.", "The free path is searched twice, the second time harder, and the lower sound one is kept. ", "Our DFT code warns that the Berry phases' mesh is coarse, but 2×2×4 k-points changed 7 polarisations by 0.2% at most.", "Another quasi-random arrangement of the dopants changed 12 uniform barriers by 4% on average, and 19 meV per formula unit at most."], "starting_state": {"r²SCAN+rVV10": {"a_A": 3.306, "c_A": 5.147, "c_over_a": 1.557, "mean_u": 0.3902, "least_and_most_buckling_of_a_column_A": [0.2, 0.75], "volume_per_cation_site_A3": 24.35, "by_element": {"Al": {"coordination": 3.9, "bond_A": 1.911, "bader_charge_e": 2.48}, "Ca": {"coordination": 4.0, "bond_A": 2.281, "bader_charge_e": 1.43}, "Zr": {"coordination": 4.0, "bond_A": 2.067, "bader_charge_e": 2.27}, "N": {"coordination": 3.5, "bond_A": 1.948, "bader_charge_e": -2.27}}, "mean_stress_in_the_plane_GPa": 0.0}, "gap_eV": {"r²SCAN+rVV10": 1.91, "HSE06": 2.67}}, "uniform_reversal": {"by the layered hexagonal structure": {"motion": "Each buckled layer flattens, and buckles the other way.", "barrier_meV_per_formula_unit": {"r²SCAN+rVV10": 307.2, "r²SCAN": 314.6, "PBEsol": 265.9, "LDA": 264.2, "HSE06": 305.1}, "polarisation_uC_per_cm2": {"r²SCAN+rVV10": 111.1, "r²SCAN": 111.2, "PBEsol": 109.9, "LDA": 110.8}, "steepest_slope_as_a_field_there_and_back_MV_per_cm": {"r²SCAN+rVV10": [27.4, 27.4], "r²SCAN": [27.7, 27.6], "PBEsol": [24.2, 24.4], "LDA": [24.7, 24.9]}, "reversed_state's_energy_meV_per_formula_unit": {"r²SCAN+rVV10": -16.9, "r²SCAN": -15.2, "PBEsol": -15.4, "LDA": -17.5}, "r²SCAN+rVV10": {"anions'_mean_travel_against_the_cations_A": 1.116, "effective_charge_of_an_anion_over_that_travel_e": -3.02, "images": {"charge_switched_uC_per_cm2": [0.0, 4.6, 13.7, 29.5, 52.3, 79.4, 108.8, 140.5, 169.6, 193.2, 208.8, 217.8, 222.2], "energy_meV_per_formula_unit": [0.0, 8.8, 41.7, 105.5, 194.9, 275.1, 306.9, 271.0, 183.6, 91.9, 27.3, -7.4, -16.9], "largest_force_left_eV_per_A": 0.04}}, "top": {"r²SCAN+rVV10": {"a_A": 3.306, "c_A": 4.687, "c_over_a": 1.418, "mean_u": 0.4972, "least_and_most_buckling_of_a_column_A": [-0.02, 0.05], "volume_per_cation_site_A3": 22.18, "by_element": {"Al": {"coordination": 3.4, "bond_A": 1.855, "bader_charge_e": 2.5}, "Ca": {"coordination": 4.4, "bond_A": 2.212, "bader_charge_e": 1.38}, "Zr": {"coordination": 4.1, "bond_A": 2.058, "bader_charge_e": 2.28}, "N": {"coordination": 3.2, "bond_A": 1.902, "bader_charge_e": -2.28}}, "mean_stress_in_the_plane_GPa": -21.7}, "gap_eV": {"r²SCAN+rVV10": 1.04, "HSE06": 1.7}}}}, "lowest_free_path_found": {"search": "PET-MAD relaxed 10 paths, towards 1 reversed state. The one that was kept, by its r²SCAN+rVV10 top, began as the route by the layered hexagonal structure, taken by single columns. It has 20 high summits in PET-MAD, of which r²SCAN+rVV10 refined 1.", "barrier_meV_per_formula_unit": {"r²SCAN+rVV10": 32.9, "r²SCAN": 28.0, "PBEsol": 34.3, "LDA": 38.1, "HSE06": 25.6}, "r²SCAN+rVV10": {"barrier_eV_per_cell": 1.58, "barrier_over_the_lowest_uniform_one": 0.11, "columns_at_the_top": {"under a fifth of the way": 14, "on their way": 2, "over four fifths of the way": 8}}, "top": {"r²SCAN+rVV10": {"a_A": 3.306, "c_A": 5.27, "c_over_a": 1.594, "mean_u": 0.4753, "least_and_most_buckling_of_a_column_A": [-0.76, 0.81], "volume_per_cation_site_A3": 24.94, "by_element": {"Al": {"coordination": 3.8, "bond_A": 1.904, "bader_charge_e": 2.49}, "Ca": {"coordination": 3.9, "bond_A": 2.303, "bader_charge_e": 1.45}, "Zr": {"coordination": 4.0, "bond_A": 2.072, "bader_charge_e": 2.29}, "N": {"coordination": 3.4, "bond_A": 1.94, "bader_charge_e": -2.28}}, "mean_stress_in_the_plane_GPa": 0.7}, "gap_eV": {"r²SCAN+rVV10": 2.27, "HSE06": 3.03}}}, "changes": {"from": "AlN with Ca on 16.7% of the cation sites and Zr on 16.7% of the cation sites, stress-free", "the barrier to uniform reversal by the layered hexagonal structure, in meV per formula unit": {"r²SCAN+rVV10": 142.0, "r²SCAN": 138.9, "PBEsol": 141.4, "LDA": 145.9, "HSE06": 141.5, "methods_agree_on_the_sign": "yes"}, "the barrier on the lowest free path found, in meV per formula unit": {"r²SCAN+rVV10": 0.2, "r²SCAN": 0.3, "PBEsol": 0.0, "LDA": 0.0, "HSE06": 0.3, "methods_agree_on_the_sign": "too close to tell"}, "the polarisation that reverses by the layered hexagonal structure, in μC/cm²": {"r²SCAN+rVV10": 0.1, "r²SCAN": 0.0, "PBEsol": 0.2, "LDA": 0.2, "methods_agree_on_the_sign": "too close to tell"}}, "r²SCAN+rVV10_structure_at_the_top_by_the_layered_hexagonal_structure": {"cell_A": [[9.917, 0.0, 0.0], [0.0, 11.451, 0.0], [0.0, 0.0, 9.374]], "fractional_positions": {"Al": "0.0092 0.0259 0.9754; 0.1616 0.2542 0.9782; 0.9979 0.1608 0.2482; 0.9942 0.0051 0.4687; 0.1576 0.2528 0.4677; 0.9949 0.1715 0.6968; 0.1505 0.4189 0.7080; 0.9886 0.6817 0.2223; 0.1679 0.9321 0.2282; 0.9854 0.5033 0.4708; 0.9825 0.6694 0.7178; 0.1617 0.9231 0.7197; 0.3309 0.1641 0.2350; 0.5014 0.4016 0.2382; 0.5032 0.2456 0.4886; 0.3332 0.4986 0.9679; 0.5081 0.7268 0.9457; 0.5134 0.9175 0.2371; 0.5200 0.7440 0.4991; 0.5202 0.9043 0.7172; 0.8392 0.2455 0.9609; 0.6637 0.1600 0.2439; 0.6799 0.9946 0.4800; 0.8270 0.2437 0.4834; 0.6710 0.1587 0.7135; 0.8397 0.4082 0.7118; 0.6643 0.4867 0.9497; 0.8393 0.9292 0.2136; 0.6749 0.4964 0.4963; 0.8244 0.7587 0.4863; 0.6853 0.6603 0.7244; 0.8481 0.9272 0.7263", "Ca": "0.1611 0.4144 0.2236; 0.3569 0.9921 0.9746; 0.3514 0.0008 0.4783; 0.3117 0.1538 0.7204; 0.5001 0.4160 0.7196; 0.3282 0.6849 0.7226; 0.6694 0.0053 0.9705; 0.8085 0.7704 0.9620", "Zr": "0.9952 0.5004 0.9647; 0.1576 0.7658 0.9671; 0.1524 0.7574 0.4746; 0.4983 0.2509 0.9683; 0.3409 0.6722 0.2188; 0.3314 0.4931 0.4797; 0.8267 0.4030 0.2288; 0.6738 0.6605 0.2217", "N": "0.9991 0.0038 0.2332; 0.1601 0.2287 0.2393; 0.9919 0.1677 0.4730; 0.1410 0.4203 0.4689; 0.0125 0.0134 0.7087; 0.1361 0.2660 0.7044; 0.0020 0.1830 0.9705; 0.1751 0.4164 0.9661; 0.9753 0.5240 0.2116; 0.1530 0.7600 0.2210; 0.9773 0.6623 0.4701; 0.1498 0.9247 0.4521; 0.9909 0.5054 0.7235; 0.1270 0.7660 0.7171; 0.9933 0.6707 0.9679; 0.1528 0.9331 0.9935; 0.3460 0.9966 0.2289; 0.5010 0.2425 0.2244; 0.3312 0.1966 0.4642; 0.5186 0.4086 0.4724; 0.3401 0.9504 0.7222; 0.5126 0.2299 0.7302; 0.3160 0.1789 0.9882; 0.4954 0.4270 0.9758; 0.3566 0.4993 0.2348; 0.5109 0.7577 0.2316; 0.3439 0.6773 0.4648; 0.5361 0.8981 0.4752; 0.3059 0.4985 0.7015; 0.5333 0.7415 0.7128; 0.3365 0.6597 0.9794; 0.5237 0.8743 0.9762; 0.6741 0.9999 0.2380; 0.8320 0.2294 0.2373; 0.6641 0.1616 0.4693; 0.8335 0.4102 0.4713; 0.6764 0.9992 0.7099; 0.8287 0.2473 0.7054; 0.6801 0.1871 0.9849; 0.8222 0.4048 0.9687; 0.6551 0.4826 0.2279; 0.8373 0.7694 0.2292; 0.6753 0.6558 0.4645; 0.8429 0.9183 0.4888; 0.6951 0.5033 0.7155; 0.8301 0.7564 0.7086; 0.6540 0.6379 0.9783; 0.8658 0.9431 0.9487"}}, "run_times": ["one route's r²SCAN+rVV10 relaxations and elastic bands in our DFT code, with starts and steps from PET-MAD (96 atoms): 1,256 s on 8 vCPUs (AMD EPYC 9755).", "a search for paths with PET-MAD, and its r²SCAN+rVV10 saddles in our DFT code, 2 runs (96 atoms): 2,063 to 5,032 s each on 16 vCPUs (Intel Xeon 6975P-C).", "r²SCAN+rVV10 single points in our DFT code, with a search for lower electronic states and Bader charges (96 atoms): 589 s on 8 vCPUs (AMD EPYC 9755).", "the phases, bands and saddle relaxed again in r²SCAN, in our DFT code, with steps from PET-MAD (96 atoms): 433 s on 8 vCPUs (AMD EPYC 9755).", "r²SCAN single points in our DFT code, with a search for lower electronic states (96 atoms): 270 s on 8 vCPUs (AMD EPYC 9755).", "the phases, bands and saddle relaxed again in PBEsol, in our DFT code, with steps from PET-MAD (96 atoms): 556 s on 8 vCPUs (AMD EPYC 9755).", "PBEsol single points in our DFT code, with a search for lower electronic states (96 atoms): 138 s on 8 vCPUs (AMD EPYC 9755).", "the phases, bands and saddle relaxed again in LDA, in our DFT code, with steps from PET-MAD (96 atoms): 649 s on 8 vCPUs (AMD EPYC 9755).", "LDA single points in our DFT code, with a search for lower electronic states (96 atoms): 196 s on 8 vCPUs (AMD EPYC 9755).", "HSE06 single points in our DFT code, with a search for lower electronic states (96 atoms): 55 s on one H100.", "r²SCAN+rVV10 single points in our DFT code, with a search for lower electronic states and Berry phases (96 atoms): 609 s on 8 vCPUs (AMD EPYC 9755).", "r²SCAN single points in our DFT code, with a search for lower electronic states and Berry phases (96 atoms): 442 s on 8 vCPUs (AMD EPYC 9755).", "PBEsol single points in our DFT code, with a search for lower electronic states and Berry phases (96 atoms): 95 s on 8 vCPUs (AMD EPYC 9755).", "LDA single points in our DFT code, with a search for lower electronic states and Berry phases (96 atoms): 115 s on 8 vCPUs (AMD EPYC 9755)."]}